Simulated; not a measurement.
{"material": "amorphous Ta₅₇Hf₂₃Nb₂₀ oxide", "family": "optical oxide films and glasses", "design": {"base": "Ta", "second": "Nb", "second_percent": 20, "third": "Hf", "third_percent": 23, "fourth": null, "fourth_percent": 0}, "nominal_atomic_percent": {"Hf": 6.79, "Nb": 5.91, "O": 70.46, "Ta": 16.84}, "method": "The learned potential PET-MAD-S 1.6 cooled 6 melts of about 99 atoms (starting temperature 4100 to 4400 K) at 90 to 97 K/ps, with its pressure corrected to DFT's, to 45% of their starting temperature, and then to 300 K in a few ps. r²SCAN+rVV10 then relaxed each glass's atoms and volume at 0 K. Springs kept the hot anions from pairing. So fast a quench leaves more disorder than a real glass has, and the composition may really crystallise or unmix. VASP then calculated the cells in r²SCAN+rVV10 at one k-point, without spin. A cell counts as relaxed if no force is over 0.15 eV/Å. A learned potential proposes how the ions follow a strain or a field, and directions in which it slides are pinned. That can leave one cell's modulus a fifth too high. The moduli are Voigt's averages, an upper bound. Neighbours are counted within 1.32 times the cation's usual distance to its three nearest anions, and their means are over the cations. The mean bond length averages each kind of bond's median. The formation energy is from the elements' crystals and molecules, whose runs had their own cutoff and k-meshes, with no correction. The electrons' responses are plain r²SCAN's. The spectrum is of independent electrons on a finer mesh, with the empty bands raised by HSE06's shift. Tauc's line is fitted where α is 30,000 to 200,000 per cm, and no gap is given where it ends well below the cells' lowest transitions. The index is at 633 nm, from ε∞ in a finite field, with that spectrum's dispersion.", "check_against_measurements": {"summary": "Against measurements on dense films and bulk glasses of oxides and oxynitrides, this method's mean error, and its root-mean-square error in a change, were: density 1% low and 5% (45 cases); Young's modulus 18% low and 21% (29 cases); index 1% high and 3% (34 cases); dielectric constant κ 3% low and 37% (76 cases); Tauc gap 13% low and 23% (31 cases, and 1 with no value). Over amorphous materials of all sorts, they were 1% high and 2% for 50 bond lengths, and 1% high and 13% for 53 coordination numbers. No formation energy or thermal conductivity was compared.", "properties": {"density": {"bar": "met", "least_change_taken_as_resolved": "12%"}, "Young's modulus": {"bar": "missed, with an error in a change of 21% (23% among films), against a bar of 11% and 64% for predicting no change", "least_change_taken_as_resolved": "26%"}, "refractive index": {"bar": "missed, with an error in a change of 4.1% among films, against a bar of 3.5% and 19% for predicting no change", "least_change_taken_as_resolved": "7%"}, "dielectric constant κ": {"bar": "missed, with an error in a change of 37% (45% among films), against a bar of 15% and 90% for predicting no change", "least_change_taken_as_resolved": "57%"}, "Tauc gap": {"bar": "missed, with an error in a change of 23%, against a bar of 9% and 39% for predicting no change", "least_change_taken_as_resolved": "26%"}, "mean bond length": {"bar": "missed, with an error in a change of 2.7% among films, against a bar of 2% and 22% for predicting no change", "least_change_taken_as_resolved": "4%"}, "mean coordination number": {"bar": "missed, with an error in a change of 13% (15% among films), against a bar of 10% and 69% for predicting no change", "least_change_taken_as_resolved": "17%"}}}, "density_g_per_cm3": {"mean": 7.317, "standard_error": 0.185, "cells": 6}, "youngs_modulus_gpa": {"mean": 103.146, "standard_error": 5.579, "cells": 6}, "refractive_index": {"mean": 2.149, "standard_error": 0.035, "cells": 4}, "static_dielectric_constant": {"mean": 21.196, "standard_error": 1.311, "cells": 4}, "tauc_gap_ev": {"mean": 4.303, "standard_error": 0.108, "cells": 4}, "mean_coordination": {"mean": 5.897, "standard_error": 0.086, "cells": 6}, "mean_bond_length_angstrom": {"mean": 2.005, "standard_error": 0.007, "cells": 6}, "formation_energy_ev_per_atom": {"mean": -3.126, "standard_error": 0.013, "cells": 6}, "reuss_lower_bound_on_youngs_modulus_gpa": 89.02, "neighbours": {"Hf": {"O": {"number": 6.098, "median_distance_angstrom": 2.093}}, "Nb": {"O": {"number": 5.771, "median_distance_angstrom": 1.979}}, "O": {"Hf": {"number": 0.6, "median_distance_angstrom": 2.093}, "Nb": {"number": 0.484, "median_distance_angstrom": 1.979}, "Ta": {"number": 1.391, "median_distance_angstrom": 1.975}}, "Ta": {"O": {"number": 5.859, "median_distance_angstrom": 1.975}}}, "spectrum": {"note": "Near and below the gap it includes the defect states that so fast a quench leaves.", "photon_energy_ev": [3.3, 3.8, 4.3, 4.8, 5.3, 5.8, 6.3, 6.8, 7.3], "epsilon_2": [0.0, 0.0, 0.024, 0.492, 1.738, 3.578, 4.841, 5.319, 5.406]}, "notes_on_the_results": {"remarks": ["HSE06's highest filled and lowest empty levels at Γ, which may be a defect's, lie 4.29, 4.37, 4.08, 4.32 eV apart in the cells. It puts the six levels on each side of the gap 1.07 eV further apart, on average, than r²SCAN does.", "Tauc's line is fitted to the cells' mean r²SCAN spectrum of independent electrons, raised by that much, where α is 30,000 to 200,000 cm⁻¹. α first reaches 10,000 cm⁻¹ at 4.55 eV and 100,000 cm⁻¹ at 5.10 eV.", "The cells' own indices are 2.237, 2.093, 2.093, 2.169, and those cells' mean density is 7.442 g/cm³."]}, "run_times": ["melt and quench on the learned potential PET-MAD-S 1.6 (with VASP's single points, to correct its pressure), 6 runs (98 to 102 atoms): 6,443 to 7,236 s each on 4 vCPUs (AMD EPYC).", "r²SCAN+rVV10 relaxation in VASP, 6 runs (98 to 102 atoms): 611 to 2,812 s each on 16 vCPUs (AMD EPYC, Intel Xeon).", "r²SCAN response to a field in VASP, 4 runs (98 to 102 atoms): 2,091 to 3,770 s each on 16 vCPUs (AMD EPYC, Intel Xeon).", "r²SCAN+rVV10 force constants in VASP, 4 runs (98 to 102 atoms): 605 to 1,443 s each on 16 vCPUs (AMD EPYC, Intel Xeon).", "r²SCAN+rVV10 elastic constants in VASP, 6 runs (98 to 102 atoms): 1,119 to 1,594 s each on 16 vCPUs (AMD EPYC, Intel Xeon).", "HSE06 levels in VASP, 4 runs (98 to 102 atoms): 286 to 396 s each on 16 vCPUs (AMD EPYC).", "r²SCAN optical spectrum in VASP, 4 runs (98 to 102 atoms): 774 to 1,276 s each on 16 vCPUs (AMD EPYC).", "r²SCAN response to a field in VASP (again, by damped steps, as the Born charges had missed their sum rule) (98 atoms): 4,994 s on 16 vCPUs (AMD EPYC)."]}